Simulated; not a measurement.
{"formula": "BaTc(PO4)2", "space_group": "C2/m", "property": "magnetic ground state among collinear orders", "method": {"name": "r²SCAN", "program": "dft", "known_error": "On insulators without a U in our tests, it told rightly whether a magnet has a net moment or is an antiferromagnet in 124 of 135, missed measured ordered moments by 0.4 μB on average, and gave an order to 9 of 22 that really have none. Its competing phases and elements may have used any of our builds. Put on one zero, their energies agreed within 0.13 meV per atom in nine of ten, but about one magnetic run in fifty ended in another state."}, "notes": ["The moments are spins alone, and a site's is that within a sphere whose radius is about 0.4 of its atom's shortest bond. That holds only a third to three quarters of a 4d or 5d ion's spin.", "A label such as O1 counts that element's sites, in the structure's order."], "caution": "Some of these results are doubtful; see the notes after them.", "structure": {"cell": {"a": 8.194, "b": 5.236, "c": 7.821, "beta": 94.58}, "sites": [["Ba", "2a", 0, 0, 0], ["Tc", "2c", 0, 0, 0.5], ["P", "4i", 0.3705, 0, 0.7058], ["O", "4i", 0.2378, 0, 0.5573], ["O", "4i", 0.3139, 0, 0.8852], ["O", "8j", 0.0203, 0.2598, 0.3134]], "relaxed_in": "r²SCAN", "starting_structure": "a calculated one from the Open Quantum Materials Database"}, "values": {"magnetic_order": "antiferromagnetic", "kind_of_order_is_decided_in_this_method": true, "net_moment_μB_per_formula_unit": 0.0, "site_moments_μB": {"Tc": [1.68, -1.68], "O1": [0.06, -0.06], "O3": [0.04, -0.04]}, "list_of_orders": [{"order": "the ground state's order (spins opposed in half of the Tc–Tc pairs at 4.86 Å and all at 7.82 Å)", "energy_meV_per_magnetic_atom": -17.8}, {"order": "spins opposed in half of the Tc–Tc pairs at 4.86 Å and none at 7.82 Å", "energy_meV_per_magnetic_atom": -17.5}, {"order": "spins opposed in all of the Tc–Tc pairs at 4.86 Å and all at 7.82 Å", "energy_meV_per_magnetic_atom": -2.8}, {"order": "spins opposed in all of the Tc–Tc pairs at 4.86 Å and none at 7.82 Å", "energy_meV_per_magnetic_atom": -2.5}, {"order": "parallel spins", "energy_meV_per_magnetic_atom": 0}]}, "ground_state": {"method": "r²SCAN", "program": "dft", "energy_above_hull_meV_per_atom": 0}, "notes_on_the_results": {"notes": ["By their coarse meshes of k-points, the list's energies can be several meV off.", "Spins are opposed in half of the Tc–Tc pairs at 4.86 Å and in all at 5.24 Å. The spins form alternating (1 1 −1) layers, 3.9 Å apart.", "This is the lowest state found from seven collinear starts. The list's distances and energies, per Tc, are from rougher runs with fewer k-points, on the structure relaxed from parallel spins. With the full k-points, and relaxed only where that promised a gain, this state lies 17.6 meV per Tc below parallel spins. Relaxing this order promised next to no gain, so its structure is the one to which the parallel start relaxed. The list leaves out further states, from −0.3 up.", "Without a U, the gap in r²SCAN of a compound with moments on an open d shell can be several times too narrow."]}}